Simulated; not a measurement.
{"formula": "K2Sn3I8", "space_group": "C2/m", "property": "Mössbauer parameters", "of": {"nucleus": "119Sn"}, "method": {"name": "r²SCAN+rVV10", "program": "dft", "known_error": "In our tests its isomer shifts missed 27 measured ones by 0.12 mm/s on average, and its splittings were typically a quarter off, and too large for tin(II)."}, "notes": ["The parameters are for atoms at rest. Velocities are for the γ ray of 23.87 keV. The splitting has the sign of eQVzz, for the excited level's tabulated quadrupole moment Q of −132 mb (Stone, IAEA, INDC(NDS)-0833, 2021). A site's number counts its element's sites in the structure's order.", "The isomer shift is against CaSnO₃ or SnO₂, from the density at the nucleus by a straight line that is fitted to the measured shifts of 27 sites. How well it ranks similar crystals hasn't been tested.", "Spin–orbit coupling is left out, which can move the gradients at and beside Sn and I. In our tests it moved some heavy elements' by next to nothing, and Bi's in Bi₂Se₃ by over half.", "The remaining notes are on the crystal's structure and ground state.", "The gap of a halide in r²SCAN+rVV10 is typically 25 to 35% too narrow, by our tests.", "With spin–orbit coupling a gap in r²SCAN+rVV10 is usually too narrow, so it needn't be nearer the real one than the gap without."], "structure": {"cell": {"a": 17.09, "b": 9.011, "c": 7.916, "beta": 107.13}, "sites": [["K", "4i", 0.2554, 0, 0.8311], ["Sn", "2a", 0, 0, 0], ["Sn", "4h", 0, 0.2561, 0.5], ["I", "4i", 0.1174, 0, 0.3963], ["I", "4i", 0.3859, 0, 0.5656], ["I", "8j", 0.1099, 0.2477, 0.9001]], "relaxed_in": "r²SCAN+rVV10", "starting_structure": "a calculated one from the Alexandria database"}, "values": {"sites": {"Sn1": {"isomer_shift_mm_per_s": 4.07, "quadrupole_splitting_mm_per_s": -0.22, "Vzz_1e21_V_per_m2": 2.66, "asymmetry": 0.01, "Vzz_axis": "towards a neighbouring I"}, "Sn2": {"isomer_shift_mm_per_s": 4.04, "quadrupole_splitting_mm_per_s": 0.08, "Vzz_1e21_V_per_m2": -0.95, "asymmetry": 0.63, "Vzz_axis": "along b"}}, "mean_isomer_shift_mm_per_s": 4.05}, "ground_state": {"method": "r²SCAN+rVV10", "program": "dft", "energy_above_hull_meV_per_atom": 31, "magnetic_order": "none"}, "notes_on_the_results": {"notes": ["By Löwdin's projections, Sn1's valence shell holds 1.97 s and 1.65 p electrons, of which the p orbital along the axis of Vzz holds 0.53 electrons, and the two across it 0.56 each on average; Sn2's valence shell holds 1.97 s and 1.66 p electrons, of which the p orbital along the axis of Vzz holds 0.56 electrons, and the two across it 0.55 each on average. These counts move charge from anions to cations, so they compare only between sites with like neighbours, and to about 0.03 electron. In our tests an imbalance of under 0.2 electron followed the gradient poorly. In a few test crystals an s electron was worth about +3.6 mm/s of shift, and a p electron −0.4."]}, "run_times": {"this_property": ["r²SCAN+rVV10 single point with electric field gradients (13 atoms, 64 k-points): 22 s on 16 vCPUs (Intel Xeon).", "r²SCAN+rVV10 single point (13 atoms, 64 k-points): 11 s on 16 vCPUs (AMD EPYC).", "Together these used 8.8 vCPU-minutes."]}}